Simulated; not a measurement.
{"title": "Surface group's replacement, on amorphous InGaZnO₄ with 6.9 OH per nm²: H₂S replaces a surface OH with SH, releasing H₂O", "sort": "surface group's replacement", "process": "Steps of this sort occur in a surface's treatment before or during atomic layer deposition. These molecules and this surface are one of many combinations that were calculated for comparison, and need not be a working process.", "equation": "OH* + H₂S → SH* + H₂O", "notation": "A star marks what is bound to the surface.", "surface": "amorphous InGaZnO₄ with 6.9 OH per nm²", "molecules": ["H₂S, hydrogen sulfide", "H₂O, water"], "series": [{"series": "on several surfaces: H₂S replaces a surface OH with SH, releasing H₂O", "what_changes": "the surface", "here": "amorphous InGaZnO₄ with 6.9 OH per nm²"}, {"series": "on amorphous InGaZnO₄ with 6.9 OH per nm²: HY replaces a surface OH with Y, releasing H₂O", "what_changes": "the molecule HY", "here": "H₂S"}], "method": {"slab": "The slab was cut from a glass that the learned potential PET-MAD-S 1.6 quenched from the melt, and that r²SCAN+rVV10 relaxed to zero stress. Its lower part is held, and carries three split water molecules. That potential placed the water, and annealed the slab, and r²SCAN+rVV10 then chose among several forms. This is one patch of 1.2 nm² of one glass, whose sites differ from each other and from other patches'. For this record DFT relaxed all but the 49 held atoms of the slab's 105 (Ga₁₂In₁₂Zn₁₂H₁₄O₅₅), in a periodic cell of 10.83 by 10.76 Å at 88° (1.16 nm²) that is 27.5 Å high. Any DFT that went into making the slab beforehand, as for its lattice constants, was done in our DFT code, another plane-wave PAW code.", "dft": "Plane-wave PAW DFT in VASP 6.6.1, with a cutoff of 500 eV, the Γ point alone, Gaussian smearing of 0.01 eV and a dipole correction. Each gas is one molecule in a box, at the same cutoff. The PAW datasets are VASP's Ga_d, H_GW, In_d, O_GW_new, S_h and Zn_GW, whose projectors are applied in real space on slabs. Structures were converged on r²SCAN+rVV10's own forces, to 0.03 eV/Å unless a doubt says otherwise, by our optimiser, in which a learned potential only chooses the next point. Each energy is then a single point from a fresh start, with its total moment held at a whole number. Where a closed shell on a slab had orbitals that polarise easily, or a narrow gap, a start with opposed moments was tried too, and a triplet if that won, if the gap was narrow or, in r²SCAN+rVV10, if one atom had filled and empty levels close together. A molecule with a small gap was tried at other total moments. Other methods began from r²SCAN+rVV10's moments, and on a slab kept an open shell's total. The lowest state is given, and that search can miss a lower one. The values in HSE06-D3(BJ), rev-vdW-DF2 and RPBE are such single points on r²SCAN+rVV10's structures, and not those methods' own minima or saddles. RPBE has no dispersion term, so can put a state that dispersion binds, as it does a large adsorbed molecule, far too high. Short launches in RPBE start each run, seed its spins, and print the charges of r²SCAN+rVV10's orbitals, which they then hold still. Their energies and forces, of which VASP can warn, aren't used.", "search": "Paths were searched with the potential PET-MAD (PET-MAD-S 1.6, learned from r²SCAN without spin), with D3(BJ) added. From 6 choices of reacting atoms it relaxed 219 poses with the bonds half made, tried to climb from 32 of them to saddles, and drove the bonds from 20 other starts, and found 31 paths, repeats included. The choices were of these sorts: in place of an OH bonded to one Ga, with the molecule's hydrogen going straight to the OH; in place of an OH bonded to one Ga, with the molecule's proton passed on by an OH bonded to one Ga; at a Ga atom bonded to four O, beside an OH bonded to one Ga, with the molecule's hydrogen going straight to the OH; at a Zn atom bonded to four O, beside an OH bonded to one Ga, with the molecule's hydrogen going straight to the OH. A second learned potential made 158 further searches for saddles and relaxed 200 poses of the adsorbed gas. 7 of the lowest paths were then tried in DFT. The record gives one that runs downhill from the gas if there is one, and otherwise the lowest, preferring those without side reactions. Each saddle has a negative curvature in DFT, and was followed down on both sides. A lower path, or another reaction altogether, may exist. Any barrier between the gas and the path's start wasn't searched for in DFT.", "zero_point_terms": "They are harmonic, from the vibrations of 12 atoms at and around the reacting bonds, with all the others held. Each is for r²SCAN+rVV10's own states, and needn't suit a method whose value is between others. DFT's are from central differences of 0.03 Å, which soften the turning of an X–H, so that a free H₂'s or HF's reads up to about 200i cm⁻¹. "}, "known_errors": ["This sort of step hasn't been checked against measurements. Where 17 of our saddles' energies from the gas were set against experiments, mostly for small molecules on silicon and metals, r²SCAN+rVV10 was off by 0.38 eV on average (70% of their mean size), and too low in 16. On the same structures the error was 0.30 eV (55%) in rev-vdW-DF2, 0.28 eV (51%) in RPBE. These checks, and any counts of repeated searches, are from calculations in our DFT code, another code. On our DFT code's structures for 81 cases, VASP's barriers and energies differed from that code's by a mean 0.016 eV in r²SCAN+rVV10 (1.4% of their mean size), by 0.009 eV or less in HSE06-D3(BJ) and RPBE (under 1%), and by 0.031 eV in rev-vdW-DF2 (3%). In the 38 quickest of 64 cases that were repeated whole, r²SCAN+rVV10's values differed by a median 0.013 eV (1%). But three of those searches ended with another path or site, and had values up to fourfold, or 1.5 eV, apart.", "In 97 random steps of this kind, searched with one potential, a second search with twice the tries found a path more than 0.1 eV lower, or one with no barrier, in 16, where barriers averaged 0.9 eV. Three slower ones hadn't ended, and neither search can find a mechanism that wasn't among its routes.", "In our DFT code, a finer k-mesh moved barriers and reaction energies by under 0.01 eV on average (under 1%), and by 0.17 eV at most.", "Energies are electronic ones, extrapolated to no smearing, with no zero-point, thermal or entropy terms and no spin–orbit coupling. They hold for this slab and coverage, and the slab's size wasn't varied for this case."], "doubts": ["Some of these results are doubtful; see the notes after them."], "reacting_bonds": {"site_and_mechanism": "in place of an OH bonded to one Ga, with the molecule's proton passed on by an OH bonded to one Ga", "bonds_to_form": ["Ga83–S106", "H107–O66", "H102–O97"], "bonds_to_break": ["S106–H107", "O66–H102"], "bonds_free_to_break_or_stay": ["Ga83–O97"]}, "outcome": "Three saddles were found on the path. The path's largest rise is from intermediate 4 to the products apart.", "values": [{"quantity": "barrier, for a later part of the step", "definition": "The energy of saddle 2 less that of intermediate 2. It's the path's largest rise from a minimum to a later saddle. In HSE06-D3(BJ), rev-vdW-DF2 and RPBE, another of the path's saddles or minima gives a larger value, which is the one given.", "eV": {"r²SCAN+rVV10": 0.39, "HSE06-D3(BJ)": 0.36, "rev-vdW-DF2": 0.41, "RPBE": 0.36}, "agreement": "The slab's 3 methods with dispersion span 0.05 eV, or 13% of r²SCAN+rVV10's value.", "zero_point_term_to_add_eV": {"r²SCAN+rVV10": -0.03}}, {"quantity": "saddle's energy from the gas, for a later part of the step", "definition": "The energy of saddle 2 less that of the reactants apart. It's negative where the saddle lies below the gas's level. In HSE06-D3(BJ) and rev-vdW-DF2, another of the path's saddles or minima gives a larger value, which is the one given.", "eV": {"r²SCAN+rVV10": -0.57, "HSE06-D3(BJ)": -0.41, "rev-vdW-DF2": -0.34, "RPBE": 0.61}, "agreement": "The slab's 3 methods with dispersion agree on the sign, and span 0.23 eV, or 40% of r²SCAN+rVV10's value. RPBE, without dispersion, has the opposite sign to r²SCAN+rVV10.", "zero_point_term_to_add_eV": {"r²SCAN+rVV10": 0.17}}, {"quantity": "reverse barrier, for a part of the step", "definition": "The energy of saddle 2 less that of intermediate 4. It's the largest such rise on the way back from the path's end. In HSE06-D3(BJ), rev-vdW-DF2 and RPBE, another of the path's saddles or minima gives a larger value, which is the one given.", "eV": {"r²SCAN+rVV10": 0.6, "HSE06-D3(BJ)": 0.76, "rev-vdW-DF2": 0.7, "RPBE": 0.91}, "agreement": "The slab's 3 methods with dispersion span 0.16 eV, or 27% of r²SCAN+rVV10's value.", "zero_point_term_to_add_eV": {"r²SCAN+rVV10": -0.02}}, {"quantity": "largest rise", "definition": "Each method's own largest rise from one state to a later one, between the reactants and the products, among the states that it calculated. In r²SCAN+rVV10 it's from intermediate 4 to the products apart.", "eV": {"r²SCAN+rVV10": 1.1, "HSE06-D3(BJ)": 0.94, "rev-vdW-DF2": 0.96, "RPBE": 0.64}, "agreement": "The slab's 3 methods with dispersion span 0.16 eV, or 15% of r²SCAN+rVV10's value.", "zero_point_term_to_add_eV": {"r²SCAN+rVV10": -0.14}}, {"quantity": "adsorption energy", "definition": "The energy of the adsorbed complex less that of the reactants apart. It's negative where the gas binds, before it reacts. Places near the reacting sites were searched, and DFT also began from the lowest pose of a separate search over the whole face.", "eV": {"r²SCAN+rVV10": -0.65, "HSE06-D3(BJ)": -0.63, "rev-vdW-DF2": -0.53, "RPBE": 0.24}, "agreement": "The slab's 3 methods with dispersion agree on the sign, and span 0.12 eV, or 18% of r²SCAN+rVV10's value. RPBE, without dispersion, has the opposite sign to r²SCAN+rVV10.", "zero_point_term_to_add_eV": {"r²SCAN+rVV10": 0.08}}, {"quantity": "reaction energy", "definition": "The energy of the products apart less that of the reactants apart. It's negative where the step releases energy. The surface after was relaxed from this path's end, and may not be in its lowest form.", "eV": {"r²SCAN+rVV10": -0.07, "HSE06-D3(BJ)": -0.24, "rev-vdW-DF2": -0.08, "RPBE": 0.03}, "agreement": "The slab's 3 methods with dispersion agree on the sign, and span 0.17 eV.", "zero_point_term_to_add_eV": {"r²SCAN+rVV10": 0.05}}, {"quantity": "reaction energy to the lowest product found", "definition": "The same equation's energy, to the lowest product of a separate search over sites and conformers, which a learned potential proposed and DFT relaxed. No path to that product was calculated. This case's series take this value. Its route or site, before it relaxed: in place of an OH bonded to one Ga, with the molecule's hydrogen going straight to the OH. In it Ga81 is bonded to O67, O79, O69 and S106; S106 is bonded to H108 and Ga81.", "eV": {"r²SCAN+rVV10": -0.51, "HSE06-D3(BJ)": -0.61, "rev-vdW-DF2": -0.51, "RPBE": -0.44}, "agreement": "The slab's 3 methods with dispersion agree on the sign, and span 0.10 eV, or 20% of r²SCAN+rVV10's value. RPBE, without dispersion, has the same sign as r²SCAN+rVV10."}, {"quantity": "reaction energy before anything leaves", "definition": "The energy of the path's end less that of the reactants apart.", "eV": {"r²SCAN+rVV10": -1.16, "HSE06-D3(BJ)": -1.15, "rev-vdW-DF2": -1.03, "RPBE": -0.3}, "agreement": "The slab's 3 methods with dispersion agree on the sign, and span 0.13 eV, or 11% of r²SCAN+rVV10's value. RPBE, without dispersion, has the same sign as r²SCAN+rVV10.", "zero_point_term_to_add_eV": {"r²SCAN+rVV10": 0.2}}, {"quantity": "desorption energy of what leaves", "definition": "The energy of the products apart less that of the path's end. It includes the surface's relaxation afterwards, and no barrier to it was searched for.", "eV": {"r²SCAN+rVV10": 1.09, "HSE06-D3(BJ)": 0.91, "rev-vdW-DF2": 0.95, "RPBE": 0.33}, "agreement": "The slab's 3 methods with dispersion agree on the sign, and span 0.18 eV, or 17% of r²SCAN+rVV10's value. RPBE, without dispersion, has the same sign as r²SCAN+rVV10.", "zero_point_term_to_add_eV": {"r²SCAN+rVV10": -0.15}}], "notes": ["Where two minima follow each other on the path, the saddle between them wasn't located. They can differ in conformation or in bonding.", "No rate is given, since the barrier or the vibrations that were calculated don't support one.", "HSE06-D3(BJ)'s exact exchange is on VASP's coarser grid (PRECFOCK = Fast). "], "states": {"about": "All of these are r²SCAN+rVV10's, unless a key names another method. An atom's number is its place in the cell, and a bonded neighbour is any atom within about 1.3 times the sum of the covalent radii, which at a saddle can be a mere contact. Energies count from the surface before the step, with any arriving gas far away. An imaginary wavenumber is from DFT's curvature along a direction that the optimiser's model gave, so its size is roughly a lower limit. Stiff vibrations are the harmonic ones above 1300 cm⁻¹, of the atoms around the reacting bonds alone. A slab's gap and edges are those of the whole thin slab at its k-points, surface states and underside included, so they aren't the material's own. Where a molecule has no bound empty level, its LUMO is a state of its box. The dipole is the whole cell's, and is positive where its positive end is on top. Bader's charges are from VASP's smooth valence density, in basins that critic2 found, and in tests lay up to 0.23 e from those of our DFT code (about 6% of Si's, and 10% of H's). ", "in_order": [{"state": "the surface before the step", "is": "a minimum", "lengths_Å": {"H102–O97": 2.23, "O66–H102": 0.97, "Ga83–O97": 1.82}, "stiff_vibrations_per_cm": [3695, 3821], "bonded_neighbours_Å": {"O66": "H102 0.97, Ga81 1.79", "Ga83": "O97 1.82, O71 1.84, O78 1.85, O67 1.85", "O97": "H98 0.96, Ga83 1.82", "H102": "O66 0.97"}, "bader_charges_e": {"O66": -1.27, "Ga83": 1.89, "O97": -1.32, "H102": 0.65}, "gap_eV": {"r²SCAN+rVV10": 1.87, "HSE06-D3(BJ)": 3.01}, "band_edges_from_the_vacuum_eV": {"r²SCAN+rVV10": {"highest_filled": -5.86, "lowest_empty": -3.99}, "HSE06-D3(BJ)": {"highest_filled": -6.69, "lowest_empty": -3.68}}, "dipole_e_Å": -0.34}, {"state": "the arriving gas", "is": "a molecule of H₂S", "lengths_Å": {"S106–H107": 1.34}, "stiff_vibrations_per_cm": [2692, 2705], "bonded_neighbours_Å": {"S106": "H107 1.34, H108 1.34", "H107": "S106 1.34"}, "bader_charges_e": {"S106": 0.12, "H107": -0.06}, "homo_lumo_gap_eV": {"r²SCAN+rVV10": 6.15, "HSE06-D3(BJ)": 6.45}}, {"state": "the adsorbed complex", "is": "a minimum off the path, the lowest that was found with the gas whole, which may lie at another site", "energy_eV": -0.65, "lengths_Å": {"S106–H107": 1.39, "H107–O66": 1.71, "S106–H105": 2.22}, "stiff_vibrations_per_cm": [2106, 2603, 3531, 3816], "bonded_neighbours_Å": {"O66": "H102 0.98, Ga81 1.81", "H105": "O76 0.98", "S106": "H108 1.35, H107 1.39", "H107": "S106 1.39"}, "bader_charges_e": {"O66": -1.28, "H105": 0.64, "S106": -0.16, "H107": 0.19, "sum over the atoms from the gas": 0.01}, "gap_eV": {"r²SCAN+rVV10": 1.87, "HSE06-D3(BJ)": 3.01}, "dipole_e_Å": -0.44}, {"state": "the path's start", "is": "a minimum", "energy_eV": -0.93, "lengths_Å": {"Ga83–S106": 3.9, "H107–O66": 0.97, "H102–O97": 2.58, "S106–H107": 3.34, "O66–H102": 1.0, "Ga83–O97": 1.9}, "stiff_vibrations_per_cm": [1623, 2635, 2993, 3400, 3583], "bonded_neighbours_Å": {"O66": "H107 0.97, H102 1.00, Ga81 2.00", "Ga83": "O71 1.81, O78 1.84, O67 1.90, O97 1.90", "O97": "H98 0.98, Ga83 1.90, Ga81 2.08", "H102": "O66 1.00", "S106": "H108 1.34, Zn60 2.33", "H107": "O66 0.97"}, "bader_charges_e": {"O66": -1.29, "Ga83": 1.86, "O97": -1.29, "H102": 0.66, "S106": -0.54, "H107": 0.65, "sum over the atoms from the gas": 0.13}, "gap_eV": {"r²SCAN+rVV10": 2.14, "HSE06-D3(BJ)": 3.14}, "dipole_e_Å": -0.2, "other_bonds_since_the_reactants": "Ga58–O67, Zn60–S106, O61–Zn73 and Ga81–O97 formed, and Zn60–O61, O67–Zn73 and Zn75–O100 parted"}, {"state": "saddle 1", "is": "a saddle", "energy_eV": -0.57, "lengths_Å": {"Ga83–S106": 2.43, "H107–O66": 0.97, "H102–O97": 2.55, "S106–H107": 3.53, "O66–H102": 0.99, "Ga83–O97": 2.02}, "angles_deg": {"H107–S106–Ga83": 84, "O97–Ga83–S106": 86, "S106–H107–O66": 59, "H102–O66–H107": 108, "O66–H102–O97": 91, "Ga83–O97–H102": 85}, "stiff_vibrations_per_cm": [1600, 2658, 3245, 3618, 3655], "bonded_neighbours_Å": {"O66": "H107 0.97, H102 0.99, Ga81 2.03", "Ga83": "O71 1.85, O67 1.91, O78 1.92, O97 2.02, S106 2.43", "O97": "H98 0.97, Ga83 2.02, Ga81 2.02", "H102": "O66 0.99", "S106": "H108 1.34, Ga83 2.43, Zn60 2.45", "H107": "O66 0.97"}, "bader_charges_e": {"O66": -1.29, "Ga83": 1.82, "O97": -1.32, "H102": 0.66, "S106": -0.45, "H107": 0.67}, "gap_eV": {"r²SCAN+rVV10": 2.08, "HSE06-D3(BJ)": 3.17}, "dipole_e_Å": -0.1, "other_bonds_since_the_reactants": "Ga58–O67, Zn60–S106, O61–Zn73 and Ga81–O97 formed, and Zn60–O61, O67–Zn73 and Zn75–O100 parted"}, {"state": "intermediate 1", "is": "a minimum", "energy_eV": -0.58, "lengths_Å": {"Ga83–S106": 2.44, "H107–O66": 0.97, "H102–O97": 2.52, "S106–H107": 3.55, "O66–H102": 0.99, "Ga83–O97": 2.02}, "other_bonds_since_the_reactants": "Ga58–O67, Zn60–S106, O61–Zn73 and Ga81–O97 formed, and Zn60–O61, O67–Zn73 and Zn75–O100 parted"}, {"state": "intermediate 2", "is": "a minimum", "energy_eV": -0.96, "lengths_Å": {"Ga83–S106": 2.43, "H107–O66": 1.0, "H102–O97": 2.61, "S106–H107": 5.01, "O66–H102": 0.98, "Ga83–O97": 1.98}, "stiff_vibrations_per_cm": [1676, 2529, 3171, 3449, 3694], "bonded_neighbours_Å": {"O66": "H102 0.98, H107 1.00, Ga81 2.11", "Ga83": "O71 1.84, O78 1.90, O97 1.98, O67 2.03, S106 2.43", "O97": "H98 0.97, Ga83 1.98, Ga81 1.99", "H102": "O66 0.98", "S106": "H108 1.35, Ga83 2.43, Zn60 2.60", "H107": "O66 1.00"}, "bader_charges_e": {"O66": -1.32, "Ga83": 1.82, "O97": -1.3, "H102": 0.66, "S106": -0.54, "H107": 0.67}, "gap_eV": {"r²SCAN+rVV10": 1.99, "HSE06-D3(BJ)": 2.96}, "dipole_e_Å": -0.35, "other_bonds_since_the_reactants": "Ga58–O67, Zn60–S106, O61–Zn73 and Ga81–O97 formed, and Zn60–O61, O67–Zn73 and Zn75–O100 parted"}, {"state": "saddle 2", "is": "a saddle", "energy_eV": -0.57, "lengths_Å": {"Ga83–S106": 2.42, "H107–O66": 0.96, "H102–O97": 1.63, "S106–H107": 4.24, "O66–H102": 1.01, "Ga83–O97": 1.99}, "angles_deg": {"H107–S106–Ga83": 64, "O97–Ga83–S106": 94, "S106–H107–O66": 91, "H102–O66–H107": 110, "O66–H102–O97": 134, "Ga83–O97–H102": 114}, "stiff_vibrations_per_cm": [1550, 2552, 2953, 3651, 3783], "bonded_neighbours_Å": {"O66": "H107 0.96, H102 1.01, Ga81 2.02", "Ga83": "O71 1.84, O78 1.90, O67 1.94, O97 1.99, S106 2.42", "O97": "H98 0.97, Ga83 1.99, Ga81 2.28", "H102": "O66 1.01", "S106": "H108 1.35, Ga83 2.42, Zn60 2.55", "H107": "O66 0.96"}, "bader_charges_e": {"O66": -1.29, "Ga83": 1.83, "O97": -1.32, "H102": 0.71, "S106": -0.52, "H107": 0.65}, "gap_eV": {"r²SCAN+rVV10": 2.07, "HSE06-D3(BJ)": 3.09}, "dipole_e_Å": -0.17, "other_bonds_since_the_reactants": "Ga58–O67, Zn60–S106, O61–Zn73 and Ga81–O97 formed, and Zn60–O61, O67–Zn73 and Zn75–O100 parted"}, {"state": "intermediate 3", "is": "a minimum", "energy_eV": -1.09, "lengths_Å": {"Ga83–S106": 2.36, "H107–O66": 0.96, "H102–O97": 0.99, "S106–H107": 3.99, "O66–H102": 1.75, "Ga83–O97": 2.1}, "other_bonds_since_the_reactants": "Ga58–O67, Zn60–S106 and O61–Zn73 formed, and Zn60–O61, O67–Zn73 and Zn75–O100 parted"}, {"state": "intermediate 4", "is": "a minimum", "energy_eV": -1.17, "lengths_Å": {"Ga83–S106": 3.67, "H107–O66": 0.97, "H102–O97": 1.03, "S106–H107": 2.57, "O66–H102": 1.57, "Ga83–O97": 1.93}, "stiff_vibrations_per_cm": [1675, 2590, 2650, 2838, 3647], "bonded_neighbours_Å": {"O66": "H107 0.97, Ga81 1.84", "Ga83": "O71 1.81, O78 1.83, O67 1.86, O97 1.93", "O97": "H98 1.02, H102 1.03, Ga83 1.93", "H102": "O97 1.03", "S106": "H108 1.35, Zn60 2.30", "H107": "O66 0.97"}, "bader_charges_e": {"O66": -1.27, "Ga83": 1.87, "O97": -1.33, "H102": 0.69, "S106": -0.57, "H107": 0.63}, "gap_eV": {"r²SCAN+rVV10": 2.08, "HSE06-D3(BJ)": 2.95}, "dipole_e_Å": -0.26, "other_bonds_since_the_reactants": "Ga58–O67, Zn60–S106 and O61–Zn73 formed, and Zn60–O61, O67–Zn73 and Zn75–O100 parted"}, {"state": "saddle 3", "is": "a saddle", "energy_eV": -1.12, "lengths_Å": {"Ga83–S106": 2.98, "H107–O66": 0.97, "H102–O97": 1.01, "S106–H107": 2.71, "O66–H102": 1.65, "Ga83–O97": 1.96}, "angles_deg": {"H107–S106–Ga83": 75, "O97–Ga83–S106": 80, "S106–H107–O66": 134, "H102–O66–H107": 97, "O66–H102–O97": 161, "Ga83–O97–H102": 106}, "stiff_vibrations_per_cm": [1670, 2533, 2807, 2910, 3741], "bonded_neighbours_Å": {"O66": "H107 0.97, Ga81 1.84", "Ga83": "O71 1.84, O78 1.86, O67 1.87, O97 1.96", "O97": "H102 1.01, H98 1.02, Ga83 1.96", "H102": "O97 1.01", "S106": "H108 1.35, Zn60 2.29", "H107": "O66 0.97"}, "bader_charges_e": {"O66": -1.27, "Ga83": 1.86, "O97": -1.34, "H102": 0.69, "S106": -0.58, "H107": 0.62}, "gap_eV": {"r²SCAN+rVV10": 2.1, "HSE06-D3(BJ)": 3.06}, "dipole_e_Å": -0.25, "other_bonds_since_the_reactants": "Ga58–O67, Zn60–S106 and O61–Zn73 formed, and Zn60–O61, O67–Zn73 and Zn75–O100 parted"}, {"state": "the path's end", "is": "a minimum", "energy_eV": -1.16, "lengths_Å": {"Ga83–S106": 2.51, "H107–O66": 0.96, "H102–O97": 1.0, "S106–H107": 2.84, "O66–H102": 1.71, "Ga83–O97": 2.03}, "stiff_vibrations_per_cm": [1666, 2586, 2957, 3092, 3782], "bonded_neighbours_Å": {"O66": "H107 0.96, Ga81 1.83", "Ga83": "O71 1.86, O67 1.89, O78 1.91, O97 2.03, S106 2.51", "O97": "H102 1.00, H98 1.01, Ga83 2.03", "H102": "O97 1.00", "S106": "H108 1.35, Zn60 2.33, Ga83 2.51", "H107": "O66 0.96"}, "bader_charges_e": {"O66": -1.28, "Ga83": 1.84, "O97": -1.34, "H102": 0.68, "S106": -0.53, "H107": 0.63}, "gap_eV": {"r²SCAN+rVV10": 2.08, "HSE06-D3(BJ)": 3.15}, "dipole_e_Å": -0.23, "other_bonds_since_the_reactants": "Ga58–O67, Zn60–S106 and O61–Zn73 formed, and Zn60–O61, O67–Zn73 and Zn75–O100 parted"}, {"state": "the surface after the step", "is": "a minimum", "lengths_Å": {"Ga83–S106": 2.24, "H107–O66": 0.96, "S106–H107": 2.69}, "stiff_vibrations_per_cm": [2669, 3778], "bonded_neighbours_Å": {"O66": "H107 0.96, Ga81 1.80", "Ga83": "O71 1.83, O78 1.86, O67 1.86, S106 2.24", "S106": "H108 1.34, Ga83 2.24", "H107": "O66 0.96"}, "bader_charges_e": {"O66": -1.3, "Ga83": 1.71, "S106": -0.45, "H107": 0.64}, "gap_eV": {"r²SCAN+rVV10": 2.19, "HSE06-D3(BJ)": 3.31}, "band_edges_from_the_vacuum_eV": {"r²SCAN+rVV10": {"highest_filled": -6.36, "lowest_empty": -4.17}, "HSE06-D3(BJ)": {"highest_filled": -7.16, "lowest_empty": -3.85}}, "dipole_e_Å": -0.46, "other_bonds_since_the_reactants": "Ga58–O67 and O61–Zn73 formed, and Zn60–O61, O67–Zn73 and Zn75–O100 parted"}, {"state": "the leaving gas", "is": "a molecule of H₂O", "lengths_Å": {"H102–O97": 0.96}, "stiff_vibrations_per_cm": [1630, 3780, 3883], "bonded_neighbours_Å": {"O97": "H98 0.96, H102 0.96", "H102": "O97 0.96"}, "bader_charges_e": {"O97": -1.21, "H102": 0.61}, "homo_lumo_gap_eV": {"r²SCAN+rVV10": 7.2, "HSE06-D3(BJ)": 7.95}}]}, "structures": {"about": "Positions in Å of the reacting groups and the atoms that hold them, with the vacuum along +z. The slab is periodic in its plane, so two bonded atoms may be printed a cell apart. The minima and saddles are r²SCAN+rVV10's.", "the path's start": "Zn60 4.13 8.46 14.23; O66 6.73 5.88 16.64; O67 8.34 7.78 14.66; O71 7.75 10.91 15.12; O78 6.02 8.70 14.05; Ga81 8.46 6.77 16.20; Ga83 7.25 9.18 15.32; O97 7.52 8.42 17.04; H98 8.16 9.00 17.51; H102 5.90 6.45 16.62; S106 3.99 7.23 16.21; H107 6.57 5.12 16.05; H108 3.55 8.16 17.08", "saddle 1": "Zn60 4.24 8.73 14.06; O66 6.84 5.89 17.04; O67 8.10 7.70 14.82; O71 7.62 10.85 15.27; O78 6.11 8.92 13.83; Ga81 8.53 6.77 16.33; Ga83 7.03 9.11 15.51; O97 7.84 8.44 17.23; H98 8.47 9.02 17.68; H102 6.12 6.57 17.03; S106 4.91 8.28 16.37; H107 6.58 5.17 16.45; H108 4.62 9.14 17.36", "saddle 2": "Zn60 4.20 8.79 14.11; O66 7.15 6.25 17.58; O67 8.04 7.74 14.87; O71 7.77 10.88 15.11; O78 6.06 8.84 13.88; Ga81 8.58 6.75 16.26; Ga83 6.99 9.25 15.49; O97 7.71 8.61 17.23; H98 8.23 9.25 17.74; H102 7.01 7.23 17.77; S106 4.80 9.74 16.40; H107 6.34 5.87 17.21; H108 4.70 10.90 15.72", "saddle 3": "Zn60 4.10 8.55 14.17; O66 7.32 6.65 17.71; O67 7.97 7.76 15.01; O71 7.63 10.85 15.13; O78 5.97 8.89 13.87; Ga81 8.49 6.57 16.30; Ga83 6.87 9.21 15.46; O97 7.11 9.25 17.40; H98 8.05 9.60 17.57; H102 7.12 8.28 17.71; S106 4.39 7.80 16.30; H107 6.42 6.42 17.45; H108 3.56 8.63 16.97", "the path's end": "Zn60 4.16 8.62 14.09; O66 7.42 6.62 17.81; O67 7.88 7.74 15.07; O71 7.57 10.83 15.21; O78 6.03 8.96 13.81; Ga81 8.49 6.57 16.32; Ga83 6.77 9.19 15.55; O97 7.27 9.26 17.52; H98 8.19 9.64 17.65; H102 7.29 8.32 17.84; S106 4.63 8.12 16.31; H107 6.50 6.40 17.60; H108 3.86 9.01 16.96"}, "notes_on_the_results": {"doubts": ["At the path's start S106–H107 parted already. No saddle was located for that, and one may lie higher.", "By intermediate 1, Zn75–O100 parted too. The equation doesn't show that, and the energies include it.", "The barrier counts from intermediate 2, in which a bond has already changed, and which lies 0.31 eV below the whole adsorbed gas."]}, "run_times": ["search for the step's paths with the learned potential PET-MAD and D3(BJ) (108 atoms): 4,490 s on 16 vCPUs (AMD EPYC).", "first guesses at the step's saddles with the learned potential PET-MAD and D3(BJ) (108 atoms): 414 s on 16 vCPUs (AMD EPYC).", "searches for saddles and their ends with a learned potential, and not DFT, 3 runs (108 atoms): 23 to 174 s each on one shared H100.", "turning groups about their bonds, with no energies: 3 s on 4 vCPUs (AMD EPYC).", "relaxations with a learned potential, and not DFT, 2 runs (105 to 108 atoms): 23 to 25 s each on one shared H100.", "checks of the proposed structures with the learned potential PET-MAD and D3(BJ), 2 runs (108 atoms): 41 to 202 s each on 8 vCPUs (AMD EPYC, Intel Xeon).", "r²SCAN+rVV10 relaxation in VASP, with the learned potential PET-MAD choosing the steps, 11 runs (105 to 108 atoms): 822 to 3,584 s each on 32 vCPUs (AMD EPYC, Intel Xeon).", "r²SCAN+rVV10 single point in VASP, after a rough start in RPBE, 20 runs (105 to 108 atoms): 562 to 1,130 s each on 32 vCPUs (AMD EPYC, Intel Xeon).", "r²SCAN+rVV10 relaxation of a molecule in VASP, with the learned potential PET-MAD choosing the steps, 2 runs (3 atoms): 68 to 145 s each on 8 vCPUs (AMD EPYC, Intel Xeon).", "r²SCAN+rVV10 single point of a molecule in VASP, after a rough start in RPBE, 2 runs (3 atoms): 72 to 95 s each on 8 vCPUs (AMD EPYC).", "r²SCAN+rVV10 search for saddles and their ends in VASP, with the learned potential PET-MAD choosing the steps (108 atoms): 56,986 s on 32 vCPUs (AMD EPYC).", "search for the lowest product with the learned potential PET-MAD and D3(BJ) (108 atoms): 435 s on 16 vCPUs (AMD EPYC).", "rev-vdW-DF2 single point in VASP, after a rough start in RPBE, 11 runs (105 to 108 atoms): 468 to 977 s each on 16 vCPUs (AMD EPYC, Intel Xeon).", "RPBE single point in VASP, after a rough start in RPBE, 11 runs (105 to 108 atoms): 341 to 595 s each on 16 vCPUs (AMD EPYC, Intel Xeon).", "HSE06-D3(BJ) single point in VASP, after a rough start in RPBE, 11 runs (105 to 108 atoms): 1,121 to 3,285 s each on 32 vCPUs (AMD EPYC, Intel Xeon).", "rev-vdW-DF2 single point of a molecule in VASP, after a rough start in RPBE, 2 runs (3 atoms): 34 to 44 s each on 8 vCPUs (AMD EPYC, Intel Xeon).", "RPBE single point of a molecule in VASP, after a rough start in RPBE, 2 runs (3 atoms): 17 to 30 s each on 8 vCPUs (AMD EPYC, Intel Xeon).", "HSE06-D3(BJ) single point of a molecule in VASP, after a rough start in RPBE, 2 runs (3 atoms): 25 to 36 s each on 8 vCPUs (AMD EPYC, Intel Xeon).", "r²SCAN+rVV10 force constants by finite differences in VASP, 10 runs (105 to 108 atoms): 6,847 to 22,245 s each on 32 vCPUs (AMD EPYC, Intel Xeon).", "r²SCAN+rVV10 force constants by finite differences in VASP, 2 runs (3 atoms): 387 to 723 s each on 8 vCPUs (AMD EPYC, Intel Xeon)."]}